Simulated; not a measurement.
{"formula": "La2Rh", "space_group": "P-3m1", "property": "relaxed structure and formation energy", "method": {"name": "r²SCAN+rVV10", "program": "dft", "known_error": "On layered crystals in our tests, it missed measured formation enthalpies by 0.08 eV per atom and volumes by 1.9% on average. Its competing phases and elements may have used any of our builds. Put on one zero, their energies agreed within 0.13 meV per atom in nine of ten, but about one magnetic run in fifty ended in another state."}, "notes": ["A learned potential took the relaxation's first steps, and DFT finished it. No distortion of lower symmetry was looked for, except any that an order of spins or orbitals brings, so the crystal may be unstable against one.", "In our tests the cohesive energies of 22 transition metals missed by 0.4 eV per atom on average, and a compound carries its elements' errors in proportion.", "The states at the Fermi level are averaged over about 0.1 eV.", "The formation energy is relative to double hcp La and fcc Rh."], "structure": {"cell": {"a": 4.139, "c": 6.622}, "sites": [["La", "2d", "1/3", "2/3", 0.2355], ["Rh", "1a", 0, 0, 0]], "relaxed_in": "r²SCAN+rVV10", "before_relaxation": {"source": "a calculated one from the Alexandria database", "space_group": "P-3m1", "cell": {"a": 4.194, "c": 6.63}, "sites": [["La", "2d", "1/3", "2/3", 0.2325], ["Rh", "1a", 0, 0, 0]]}}, "values": {"formation_energy_eV_per_atom": -0.524, "cohesive_energy_eV_per_atom": 5.28, "band_gap_eV": 0.0, "states_at_fermi_level_per_eV_per_atom": 0.83, "unenhanced_sommerfeld_coefficient_mJ_per_K2_per_mol_of_atoms": 1.95, "density_g_per_cm3": 6.43, "volume_Å3_per_atom": 32.75, "magnetic_order": "antiferromagnetic", "kind_of_order_is_decided_in_this_method": true, "net_moment_μB_per_formula_unit": 0.0, "dimensions_of_bonding": 2, "is_polar": false, "nearest_neighbours_Å": {"La–Rh": 2.85}, "neighbours": {"La": "3 Rh at 2.85 Å", "Rh": "6 La at 2.85 Å [octahedron]"}, "shortest_distances_of_other_pairs_Å": {"La–La": 3.93}, "energy_above_hull_meV_per_atom": null}, "notes_on_the_results": {"notes": ["The energy above the hull has no value, since the competing phases weren't searched for spins that no one atom holds, which could lower them too. Nor were the elements, so the formation energy may be too low. The crystal's state without spin lies at least 73 meV per atom above the hull, by our list of measured and predicted phases in the same method, and perhaps much more. Another structure of this formula, one from Alexandria in space group R-3m, lies 37 meV per atom below the crystal's state without spin.", "The strongest bonds, judged by their lengths, form layers, and the shortest contact between those is La–La at 4.24 Å.", "The spin density's absolute value adds up to 0.53 μB per formula unit, and the moments within atomic spheres, without their signs, to 0.05. Before it's relaxed, this state lies 3.7 meV per atom below the one without spin, and 3.8 on a finer k-mesh. DFT often gives a metal weak moments that the real one lacks, so this one's may not be real."]}, "run_times": {"relaxation_and_ground_state": ["The learned potential PET-MAD, first guess at the structure, which DFT may not use (3 atoms): 10 s on 4 vCPUs (Intel Xeon).", "r²SCAN+rVV10 single point, 14 runs: from 7 s (3 atoms, 450 k-points, light settings) to 40 s (6 atoms, 225 k-points, spin-polarised, light settings) on 4 vCPUs (Intel Xeon), summing to 3.8 min.", "r²SCAN+rVV10 single point, 3 runs (6 atoms, 288 k-points, spin-polarised, light settings): 16 to 49 s each on 16 vCPUs (Intel Xeon), summing to 88 s.", "r²SCAN+rVV10 relaxation (3 atoms, 450 k-points, 5 steps): 14 s on 4 vCPUs (Intel Xeon).", "r²SCAN+rVV10 relaxation (3 atoms, 2,560 k-points, 5 steps): 21 s on 16 vCPUs (Intel Xeon).", "r²SCAN+rVV10 single point, 15 runs: from 3 s (3 atoms, 192 k-points, light settings) to 4.2 min (6 atoms, 3,388 k-points, spin-polarised) on 4 vCPUs (Intel Xeon), summing to 13 min.", "r²SCAN+rVV10 relaxation (6 atoms, 225 k-points, spin-polarised, 4 steps): 88 s on 4 vCPUs (Intel Xeon).", "r²SCAN+rVV10 single point with band energies (6 atoms, 1,280 k-points, bands at 146 k-points, spin-polarised): 4.6 min on 4 vCPUs (Intel Xeon).", "Together these used 2.0 vCPU-hours."]}}